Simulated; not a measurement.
{"formula": "Sr4Ru3O10", "space_group": "Cmce", "property": "surface energy and work function", "of": {"face": "(0 0 1)", "termination": "3 O, with Sr4Ru3O4 at 1.16 Å beneath it as cut"}, "method": {"name": "r²SCAN on a slab", "program": "dft", "known_error": "In our r²SCAN tests on four faces of Fe and Ni, work functions were 0.25 to 1.0 eV too low, and Fe's mean surface energy matched measurement; other magnets' are untested."}, "notes": ["The slab was started in the crystal's magnetic order, and no other was tried at the face.", "The surface stress is rough: in our test on one face of a metal, it went from 0.8 to 1.9 N/m with the mesh and the thickness.", "The moments are sizes, for each element's outermost atoms, however deep those lie. Each is within a sphere whose radius is about 0.4 of its atom's shortest bond, so a change in that bond at the face changes the value by that alone.", "The cut breaks 25.3 Sr–O (2.75 to 3.06 Å) and 7.6 Ru–O (1.97 to 1.98 Å) bonds per nm², for the two new faces together.", "The slab is bare and stoichiometric. A learned potential (PET-OMat) chose its cut and starting positions, from which r²SCAN relaxed it. A reconstruction may have been missed, and no other thickness was tried.", "The remaining notes are on the crystal's structure and ground state.", "Without a U, r²SCAN can turn an insulating oxide or halide with moments into a metal.", "r²SCAN can give a metal moments that are too large, or that the real one lacks, and can choose the wrong order."], "caution": "The crystal's structure or ground state is in some doubt; see the notes after the results.", "values": {"surface_energy_J_per_m2": 1.23, "work_function_eV": 4.02, "tensile_surface_stress_averaged_over_directions_N_per_m": 0.2, "outer_atoms_move_out_from_slab_middle_A": {"O": -0.11}, "moment_within_spheres_of_topmost_atoms_μB": {"Ru": 1.08}, "their_moment_within_spheres_in_the_crystal_μB": {"Ru": 1.11}}, "structure": {"cell": {"a": 28.709, "b": 5.509, "c": 5.509}, "sites": [["Sr", "8d", 0.2961, 0, 0], ["Sr", "8d", 0.4303, 0, 0], ["Ru", "4a", 0, 0, 0], ["Ru", "8d", 0.1401, 0, 0], ["O", "8d", 0.0686, 0, 0], ["O", "8d", 0.2103, 0, 0], ["O", "8f", 0, 0.2031, 0.2969], ["O", "16g", 0.1389, 0.2145, 0.7146]], "relaxed_in": "r²SCAN", "starting_structure": "a measured one from the Crystallography Open Database", "slab": {"atoms": 68, "thickness_A": 11.0, "surface_cell": {"a": 5.51, "b": 14.62, "gamma": 100.9}}}, "ground_state": {"method": "r²SCAN", "program": "dft", "energy_above_hull_meV_per_atom": 0, "magnetic_order": "ferromagnetic", "kind_of_order_is_decided_in_this_method": false}, "notes_on_the_results": {"notes": ["The remaining notes are on the crystal's structure and ground state.", "The magnetic order is undecided, since the lowest states are too close to rank with confidence.", "The ground state leaves out spin–orbit coupling, which is strong on Ru, and can change or remove the moments, and with them the order and any gap."]}, "run_times": {"this_property": ["The learned potential PET-OMat, first guess at the structure, which DFT may not use (34 atoms): 9 s on 4 vCPUs (AMD EPYC).", "The learned potential PET-OMat, screening and relaxations of candidate slabs, 4 runs: from 64 s (at most 96 atoms, 1 face) to 7.1 min (at most 160 atoms, 10 faces) on 16 vCPUs (AMD EPYC), summing to 12 min.", "r²SCAN relaxation in a fixed cell, 3 runs (spin-polarised, cell with vacuum): from 27 s (34 atoms, 49 k-points, 5 steps) to 6.4 min (68 atoms, 21 k-points, 7 steps) on 16 vCPUs (AMD EPYC), summing to 13 min.", "r²SCAN single point, 6 runs (spin-polarised): from 47 s (34 atoms, 100 k-points, cell with vacuum) to 6.0 min (68 atoms, 40 k-points, cell with vacuum) on 16 vCPUs (AMD EPYC), summing to 18 min.", "Together these used 11 vCPU-hours.", "These runs were for 3 cuts of its faces together."]}}